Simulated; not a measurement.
{"step": "Co(Me-amd)2* → Co(CH3NC(CH2)NCH3)(Me-amd)* + H*", "covered_by": "H*, 12 in the cell, or 8.1 a nm²", "abbreviations": {"Me-amd": "N,N'-dimethylacetamidinate, C4H9N2"}, "face": "CoSi₂(111)", "about": "Part of a network of reactions for the thermal atomic layer deposition of CoSi2 on itself. The slab was cut from the crystal at rev-vdW-DF2's lattice (a = 5.349 Å), and is 10.7 Å thick, with its lowest 50% of atoms held and Si outermost. In rev-vdW-DF2 it had the lowest surface energy of 18 endings of 9 low-index faces that aren't polar, each in its smallest cell, at chemical potentials midway between those of the film's equilibria with its two neighbouring solids. In rev-vdW-DF2's tests of this slab with Cl, CO and an adatom, a finer k-mesh than the energies' moved an energy of adsorption by up to 0.02 eV (1.6%), a wider cell (where the site was the same) by 0.01 eV (1.2%), and more held layers by 0.09 eV (7.5%), where the percentages are of those energies' mean size.", "method": "Plane-wave PAW DFT in our DFT code. rev-vdW-DF2 made the structures and vibrations, from starts that learned potentials proposed, and r²SCAN+rVV10, optB88-vdW and RPBE are single points on those structures. optB88-vdW is close kin to rev-vdW-DF2, so their agreement shows little. RPBE has no dispersion, so it binds large fragments too weakly, to the slab and to each other. A star marks what is adsorbed. Energies are electronic, with no zero-point energy unless they say so. PET-MAD ran with D3 dispersion. The slab is Co48Si96, with its lowest 72 atoms held, in a cell of 1.49 nm² by 30 Å, with a dipole correction. Its k-mesh is 2×2 shifted for structures and 3×3 shifted for energies, which are extrapolated from a Gaussian smearing of 0.2 eV. Each energy had a search for lower electronic states. rev-vdW-DF2's also tested for a magnet, and the other methods have spin only where it found one. In a bond or a structure the slab's atoms are marked (s) and the layer's (l), and z is from the slab's highest atom under the layer alone. Atoms count as bonded within 1.22 times the sum of their covalent radii plus 0.1 Å, and hollows of different stacking aren't told apart. Wavenumbers are with the slab held still, so by the reduced mass the stretch of a bond to one of its atoms is too low, by up to about half where that atom is much the lighter. The layer is held still too, so the stretch of a heavy atom's bond to one of its light atoms can be several times too low. The layer's copies are spectators, and whatever the equation names is added to them. Every structure has that same count, which stay whole on the slab but are arranged anew, and its energy is taken against the layer alone, as its own search arranged it, which needn't be the lowest way. What is added can squeeze the spectators into the rest of a small cell, which can cost more than on a wide face at this coverage. Only a metal atom that is added, bare or in a complex, may bond to spectators, and not if one of its ligands is their like. Any other bond to one counts as another species, and so as another step. Whether such a layer would form, or last at a process's temperature, isn't tested here. Each reactant and product is at its lowest found, in a cell of its own with the whole layer. But Co(Me-amd)2* was sought by landing the free molecule, so a lower form may lie behind a barrier. A path may pass through such a form, and the values still count from the given one.", "the_layer_alone_in_rev-vdW-DF2": {"copies_by_their_bonds": {"H to 1 Co and 1 Si": 12}}, "search": "The learned potential PET-MAD began 18 scans and 40 guesses with the bonds half made, tried tops in 64 further arrangements of the spectators, and refined the lowest. A further search put DFT's top on the clean face among the spectators. DFT tried only the lowest few paths, and a lower one may exist. Moves between sites, of the spectators too, are taken to be faster than the step.", "known_errors": ["Against 15 barriers of small molecules on Ru, Rh, Ir and NiAl, derived from measurements (three are those of functionals that match molecular beams, one of them RPBE), the mean absolute error was 0.41 eV (46% of the mean size) in rev-vdW-DF2, 0.50 (55%) in r²SCAN+rVV10, 0.35 (39%) in optB88-vdW and 0.16 (18%) in RPBE. On average rev-vdW-DF2 put the 7 from the gas 0.56 eV (77%) too low, the 5 splittings on the surface 0.29 eV (31%) too low and the 3 recombinations 0.28 eV (22%) too high. In rev-vdW-DF2, 29 differences between them of over 0.2 eV (0.87 on average) were 58% off, and 86% had the right sign. So rev-vdW-DF2 missed our pass mark (0.2 eV and 25%, with differences under 50% off and 85% right in sign). RPBE met it. Trends between faces are barely tested. No measured case had a halogen, a precursor or a large ligand, or was on Mo or a silicide.", "In all 26 whole reactions that were checked against tabulated enthalpies (of metal halides, carbonyls and RuO₄), all four methods put the way from the gaseous precursor to the film too far uphill, by a mean 1.6 to 1.9 eV a molecule (47% to 57% of the mean size). Their spread doesn't show this error, and how it's shared among the steps is unknown.", "That check is of clean faces. Among spectators only two values were checked, water's binding among O on Ru and CO's barrier to burning among O on Rh (with 0.44 of a layer, against the measured 0.5), and the mean absolute error was 0.18 eV (20% of the mean size) in rev-vdW-DF2, 0.33 (37%) in r²SCAN+rVV10, 0.18 (21%) in optB88-vdW and 0.27 (30%) in RPBE. These are too few for a pass.", "A lower arrangement may exist. A fragment that is no step's reactant has seldom had such a start.", "Of 161 random states and tops on covered faces, a search twice as long from another seed found one lower by over 0.1 eV for 29 (18%), by 1.12 eV at most, and only a higher one for 25. It found one for 1 of the 2 that had none.", "In 14 random cases with no spin in the narrower cells, VASP's r²SCAN+rVV10 gave the saddles' heights over their two ends within 0.008 eV of this program's on average (1.0% of their mean size), and 0.04 eV at worst."], "outcome": "The top is a saddle that was converged on DFT's forces, with a negative curvature along its mode. DFT relaxations from its two sides gave the structures before and after it. Those could stop at 0.05 eV/Å, so either may be a shelf and no true minimum.", "top_above_the_reactants_eV": {"covered": {"rev-vdW-DF2": 1.42, "r²SCAN+rVV10": 1.46, "optB88-vdW": 1.43, "RPBE": 1.7, "range": "0.28 eV, 19% of their mean size (0.04 eV without RPBE)"}, "clean": {"rev-vdW-DF2": 0.68, "r²SCAN+rVV10": 0.56, "optB88-vdW": 0.81, "RPBE": 1.05}}, "top_above_the_free_molecule_eV": {"covered": {"rev-vdW-DF2": -2.87, "r²SCAN+rVV10": -2.67, "optB88-vdW": -3.07, "RPBE": -0.08, "range": "2.99 eV, 138% of their mean size (0.40 eV without RPBE)", "signs": "agree"}, "clean": {"rev-vdW-DF2": -3.42, "r²SCAN+rVV10": -3.65, "optB88-vdW": -3.28, "RPBE": -0.73}}, "rise_of_the_top_from_the_clean_face_eV": {"r²SCAN+rVV10": 0.98, "optB88-vdW": 0.2, "RPBE": 0.65, "signs": "agree"}, "entrance": "PET-MAD pressed the molecule through the layer onto the slab and lifted it off in several ways, and DFT relaxed only the highest point of the lowest one or two, with the height of its centre held and springs that keep its bonds from stretching far, which can raise it. A point whose layer then moved by over 0.8 Å is passed over, so the easiest way in may be lower. It lay 3.1 Å from the slab, and at -0.52 eV against the free molecule in rev-vdW-DF2. So no clear barrier over the gas was seen, but the potential may hide one further in.", "rates": {"about": "By transition-state theory, at kT/h over the highest in free energy of the top and the two sides, with no tunnelling, diffusion or count of equivalent paths. Where two fragments meet, a constant is per site, and is to be multiplied by both coverages. The adsorbate's atoms vibrate harmonically on a rigid slab, with imaginary modes and those under 50 cm⁻¹ raised to that, which understates the entropy of what is loosely bound. They leave out the layer's own vibrations and the entropy of its arrangements. The products apart have no energy here, so no rise to them is counted.", "°C": [200, 300, 400], "forward": {"rev-vdW-DF2_zero_point_change_to_the_top_eV": -0.17, "rev-vdW-DF2_prefactor_over_the_top_at_300_°C_per_s": "4.6e+11", "log10_rate_constant_per_s": {"rev-vdW-DF2": [-1.7, 0.6, 2.3], "r²SCAN+rVV10": [-2.1, 0.3, 2.0], "optB88-vdW": [-1.8, 0.6, 2.2], "RPBE": [-4.6, -1.8, 0.2], "range": [2.9, 2.4, 2.1], "range_without_RPBE": [0.4, 0.3, 0.3]}}, "from_the_gas": {"about": "Of an ideal gas that is trapped at every collision, and then either leaves or takes this step, on 15 sites a nm². It assumes a free way to where the path begins, which may be a ready hole in the layer, so the real chance may be orders of magnitude lower.", "collisions_per_site_and_s_at_10_Pa": [5300.0, 4800.0, 4500.0], "log10_chance_per_collision_if_the_way_in_is_free": {"rev-vdW-DF2": [0.0, 0.0, 0.0], "r²SCAN+rVV10": [0.0, 0.0, 0.0], "optB88-vdW": [0.0, 0.0, 0.0], "RPBE": [-10.0, -10.2, -10.3], "range": [10.0, 10.2, 10.3], "range_without_RPBE": [0.0, 0.0, 0.0]}}}, "in_rev-vdW-DF2": {"apart": {"Co(Me-amd)2*": "Co to 2 Co and 4 Si; N to 1 Si (×2)", "H*": "H to 1 Co and 1 Si"}, "along_the_path": {"before": {"eV_against_the_top_on_the_structures_mesh": -1.42, "parting_C8–H11_Å": 1.1, "bonded": "Co to 2 Co and 4 Si; N to 1 Si (×2)"}, "top": {"eV_against_the_top_on_the_structures_mesh": 0.0, "parting_C8–H11_Å": 1.81, "bonded": "Co to 2 Co and 4 Si; N to 1 Si (×2); H to 1 Si"}, "after": {"eV_against_the_top_on_the_structures_mesh": -0.56, "parting_C8–H11_Å": 3.19, "bonded": "Co to 2 Co and 4 Si; N to 1 Si (×2); H to 1 Si; N to 1 Co"}}, "at_the_top": {"bonds_to_the_slab_Å": {"Co1–Si(s)": [2.12, 2.52, 2.55, 2.78], "Co1–Co(s)": [2.53, 2.65], "N6–Si(s)": [1.79], "H11–Si(s)": [1.63], "N21–Si(s)": [1.85]}, "own_bonds_Å": {"C2–N6": 1.46, "N6–C7": 1.39, "C7–C8": 1.4, "Co1–N12": 1.93, "C7–N12": 1.34, "N12–C13": 1.46, "C17–N21": 1.46, "N21–C22": 1.36, "C22–C23": 1.5, "Co1–N27": 1.95, "C22–N27": 1.31, "N27–C28": 1.46}, "bader_charge_e": -1.72, "bader_charges_e": {"Co1": 0.23, "C2": 0.35, "N6": -1.42, "C7": 0.87, "C8": -0.09, "N12": -1.06, "C13": 0.32, "C17": 0.34, "N21": -1.4, "C22": 1.03, "C23": 0.01, "N27": -1.1, "C28": 0.33}, "work_function_eV": {"the_layer_alone": 4.3, "with_it": 3.58}, "wavenumbers_cm-1": "521i 55 77 93 97 106 109 118 125 162 177 191 203 209 210 233 246 255 269 275 278 285 298 327 375 379 388 415 456 518 522 556 588 615 637 683 788 813 838 892 959 966 997 1030 1034 1064 1073 1088 1090 1101 1117 1130 1138 1159 1166 1177 1334 1345 1359 1370 1385 1402 1409 1413 1415 1422 1426 1432 1437 1444 1447 1451 1455 1459 1489 1553 2879 2895 2901 2909 2933 2936 2951 2966 2967 2995 3013 3025 3026 3064 3076 3086 3162", "to_the_nearest_spectators_Å": ["H15–H(l) 2.08", "H4–H(l) 2.19", "H20–H(l) 2.21"], "structure_Å": "Co1 0.00 0.00 1.12; C2 -1.03 -3.78 2.79; H3 -0.68 -3.53 3.80; H4 -1.95 -4.40 2.88; H5 -0.27 -4.41 2.30; N6 -1.21 -2.56 2.01; C7 -1.94 -1.52 2.59; C8 -3.19 -1.75 3.18; H9 -3.56 -2.77 3.26; H10 -3.67 -1.01 3.82; H11 -3.93 -1.03 1.68; N12 -1.46 -0.29 2.35; C13 -2.23 0.81 2.91; H14 -3.27 0.81 2.53; H15 -1.78 1.77 2.64; H16 -2.27 0.74 4.01; C17 3.54 -1.66 2.72; H18 3.15 -2.01 3.69; H19 4.57 -1.28 2.86; H20 3.60 -2.53 2.05; N21 2.63 -0.68 2.13; C22 2.16 0.35 2.88; C23 2.94 0.86 4.06; H24 2.28 1.19 4.87; H25 3.62 0.10 4.45; H26 3.55 1.73 3.75; N27 1.06 0.93 2.46; C28 0.70 2.23 3.03; H29 1.58 2.87 3.19; H30 0.03 2.76 2.34; H31 0.17 2.11 4.00; Si(s) 0.20 -0.62 -1.34; Co(s) 1.29 1.30 -0.62; Co(s) -1.97 -0.55 -0.57; Si(s) -0.95 -2.46 0.25; Si(s) -0.94 1.44 -0.12; Si(s) 2.31 -0.60 0.31; Si(s) -4.18 -0.61 0.12; H(l) -1.75 2.79 0.83; H(l) -2.82 -4.42 0.87; H(l) 3.77 -4.40 0.89"}}, "notes": ["Each method takes the free molecule at its own lowest spin, with 1 unpaired electron in rev-vdW-DF2, but 3 in r²SCAN+rVV10. On the surface they all began from rev-vdW-DF2's spin, so one that favours another may bind it too weakly, by up to several tenths of an eV."], "doubts": ["Some of these results are doubtful; see the notes after them."], "notes_on_the_results": {"doubts": ["On PET-MAD 6 of 56 starts of Co(Me-amd)2* broke up, so it may split where it reaches the slab, as most of those starts put it in a ready hole in the layer. Its state is only the lowest that stayed whole."]}, "run_times": ["a search for a fragment's layers with the learned potential PET-MAD (179 atoms): 4,039 s on 16 vCPUs (Intel Xeon).", "anneals by molecular dynamics, and relaxations with a learned potential, and not DFT (156 atoms): 36 s on one shared H100.", "relaxations with a learned potential, and not DFT (156 atoms): 1 s on one shared H100.", "rev-vdW-DF2 relaxation of a slab in our DFT code, 4 runs (156 atoms): 91 to 229 s each on 16 vCPUs (AMD EPYC, Intel Xeon).", "rev-vdW-DF2 single point on a slab in our DFT code, with a search for lower electronic states, 4 runs (156 to 187 atoms): 85 to 819 s each on 16 vCPUs (AMD EPYC, Intel Xeon).", "a search for a fragment's poses with the learned potential PET-MAD (175 atoms): 1,896 s on 16 vCPUs (AMD EPYC).", "a search for a step's saddles with the learned potential PET-MAD, 3 runs (175 to 187 atoms): 1,246 to 5,467 s each on 16 vCPUs (AMD EPYC, Intel Xeon).", "a search for a fragment's poses among spectators with the learned potential PET-MAD (187 atoms): 2,758 s on 16 vCPUs (Intel Xeon).", "rev-vdW-DF2 search for a saddle and its ends in our DFT code, with the learned potential PET-MAD choosing the steps (187 atoms): 3,137 s on 16 vCPUs (Intel Xeon).", "r²SCAN+rVV10 single point on a slab in our DFT code, with a search for lower electronic states, 2 runs (156 to 187 atoms): 306 to 879 s each on 16 vCPUs (AMD EPYC, Intel Xeon).", "optB88-vdW single point on a slab in our DFT code, with a search for lower electronic states, 2 runs (156 to 187 atoms): 81 to 337 s each on 16 vCPUs (AMD EPYC, Intel Xeon).", "RPBE single point on a slab in our DFT code, with a search for lower electronic states, 2 runs (156 to 187 atoms): 76 to 118 s each on 16 vCPUs (AMD EPYC, Intel Xeon).", "rev-vdW-DF2 force constants of an adsorbate by finite differences in our DFT code, 6 runs (187 atoms): 1,014 to 2,940 s each on 16 vCPUs (AMD EPYC, Intel Xeon)."]}